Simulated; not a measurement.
{"formula": "K3ScBr6", "space_group": "P2_1/c", "property": "spin–orbit splittings at the band edges", "method": {"name": "r²SCAN with spin–orbit coupling", "program": "dft", "known_error": "In our tests on 11 semiconductors with no atom heavier than tellurium, r²SCAN's split-off energies were typically 5% under the measured ones (in Carrier and Wei, arXiv:cond-mat/0403409), while its gaps are usually too narrow, and its spin splittings have had only one test against measurement (Sakano et al., arXiv:1205.3005)."}, "notes": ["The bands, and so the gap, were made self-consistent with spin–orbit coupling, with no atom moved.", "The crystal has an inversion, which with time reversal keeps every level twofold, so no band's spins are split.", "The remaining notes are on the crystal's structure and ground state.", "The gap of a halide in r²SCAN+rVV10 is typically 25 to 35% too narrow, by our tests."], "structure": {"cell": {"a": 7.411, "b": 8.155, "c": 13.096, "beta": 123.66}, "sites": [["K", "2a", 0, 0, 0], ["K", "4e", 0.2146, 0.0919, 0.752], ["Sc", "2d", 0.5, 0, 0.5], ["Br", "4e", 0.148, 0.1647, 0.4444], ["Br", "4e", 0.2812, 0.718, 0.4348], ["Br", "4e", 0.399, 0.0407, 0.2735]], "relaxed_in": "r²SCAN+rVV10", "starting_structure": "a calculated one from the Open Quantum Materials Database"}, "values": {"r²SCAN_gap_without_the_coupling_eV": 3.8, "r²SCAN_gap_with_the_coupling_eV": 3.7, "valence_top_at": "Γ", "conduction_bottom_at": "Γ", "valence_spin_splitting_meV": 0, "valence_spin_splitting_coefficient_α_eV_Å": 0, "conduction_spin_splitting_meV": 0, "conduction_spin_splitting_coefficient_α_eV_Å": 0}, "ground_state": {"method": "r²SCAN+rVV10", "program": "dft", "energy_above_hull_meV_per_atom": 12, "magnetic_order": "none"}, "notes_on_the_results": {"notes": ["Without the coupling, neither edge is a threefold level that lies clear of the other bands, so no split-off energy is given.", "The remaining notes are on the crystal's structure and ground state.", "The crystal lies 12 meV per atom above another structure of this formula, one built by analogy with a form of K₃ScCl₆, in space group P2_1/c too but with its atoms arranged differently."]}, "run_times": {"this_property": ["r²SCAN single point (20 atoms, 18 k-points): 11 s on 4 vCPUs (Intel Xeon).", "r²SCAN single point (20 atoms, 60 k-points): 9 s on 16 vCPUs (AMD EPYC).", "r²SCAN single point with band energies, 3 runs (20 atoms, 18 k-points): from 6 s (bands at 15 k-points) to 23 s (bands at 69 k-points) on 16 vCPUs, summing to 36 s.", "r²SCAN+SOC single point with band energies (20 atoms, 18 k-points, with a search for the band edges over many further k-points): 22 s on 16 vCPUs (AMD EPYC).", "Together these used 19 vCPU-minutes."]}}